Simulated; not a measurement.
{"formula": "K4Ba2GeSb4", "space_group": "Cc", "property": "Mössbauer parameters", "of": {"nucleus": "121Sb"}, "method": {"name": "r²SCAN+rVV10", "program": "dft", "known_error": "In our tests its isomer shifts missed 16 measured ones by 0.5 mm/s on average, and its quadrupole couplings missed 83 measured ones of various elements, three of them Sb's, by 10% in the median."}, "notes": ["The parameters are for atoms at rest. Velocities are for the γ ray of 37.13 keV. The coupling is eQVzz, for the ground level's tabulated quadrupole moment Q of −543 mb (Stone, IAEA, INDC(NDS)-0833, 2021). A site's number counts its element's sites in the structure's order.", "The isomer shift is against InSb, from the density at the nucleus by a straight line that is fitted to the measured shifts of 16 sites. In our tests that line put InSb itself at +0.47 mm/s, and not at zero. How well it ranks similar crystals hasn't been tested.", "Spin–orbit coupling is left out, which can move the gradients at and beside Sb. In our tests it moved some heavy elements' by next to nothing, and Bi's in Bi₂Se₃ by over half.", "The remaining notes are on the crystal's structure and ground state.", "With spin–orbit coupling a gap in r²SCAN+rVV10 is usually too narrow, so it needn't be nearer the real one than the gap without."], "caution": "The crystal's structure or ground state is in some doubt; see the notes after the results.", "structure": {"cell": {"a": 11.025, "b": 18.944, "c": 8.288, "beta": 91.7}, "sites": [["K", "4a", 0, 0.0718, 0], ["K", "4a", 0.0698, 0.2396, 0.7155], ["K", "4a", 0.0837, 0.4259, 0.541], ["K", "4a", 0.2951, 0.3533, 0.0195], ["Ba", "4a", 0.0104, 0.2596, 0.2146], ["Ba", "4a", 0.2883, 0.0196, 0.7122], ["Ge", "4a", 0.2936, 0.1654, 0.3295], ["Sb", "4a", 0.0884, 0.0979, 0.4209], ["Sb", "4a", 0.2886, 0.2994, 0.4317], ["Sb", "4a", 0.292, 0.1618, 0.0016], ["Sb", "4a", 0.493, 0.0964, 0.4459]], "relaxed_in": "r²SCAN+rVV10", "starting_structure": "a guess, made by putting other elements into another crystal's structure, and relaxing or resizing it with learned potentials"}, "values": {"sites": {"Sb1": {"isomer_shift_mm_per_s": 0.62, "quadrupole_coupling_mm_per_s": -16.41, "Vzz_1e21_V_per_m2": 37.4, "asymmetry": 0.15, "Vzz_axis": "towards a neighbouring Ge"}, "Sb2": {"isomer_shift_mm_per_s": 0.61, "quadrupole_coupling_mm_per_s": -17.48, "Vzz_1e21_V_per_m2": 39.9, "asymmetry": 0.17, "Vzz_axis": "towards a neighbouring Ge"}, "Sb3": {"isomer_shift_mm_per_s": 0.6, "quadrupole_coupling_mm_per_s": -14.69, "Vzz_1e21_V_per_m2": 33.5, "asymmetry": 0.07, "Vzz_axis": "along c (towards a neighbouring Ge)"}, "Sb4": {"isomer_shift_mm_per_s": 0.6, "quadrupole_coupling_mm_per_s": -16.92, "Vzz_1e21_V_per_m2": 38.6, "asymmetry": 0.07, "Vzz_axis": "towards a neighbouring Ge"}}, "mean_isomer_shift_mm_per_s": 0.61}, "ground_state": {"method": "r²SCAN+rVV10", "program": "dft", "energy_above_hull_meV_per_atom": 10, "magnetic_order": "none"}, "notes_on_the_results": {"notes": ["By Löwdin's projections, Sb1's valence shell holds 1.63 s and 4.12 p electrons, of which the p orbital along the axis of Vzz holds 1.06 electrons, and the two across it 1.53 each on average; Sb2's valence shell holds 1.65 s and 4.18 p electrons, of which the p orbital along the axis of Vzz holds 1.04 electrons, and the two across it 1.57 each on average; Sb4's valence shell holds 1.63 s and 4.10 p electrons, of which the p orbital along the axis of Vzz holds 1.05 electrons, and the two across it 1.53 each on average. These counts move charge from anions to cations, so they compare only between sites with like neighbours, and to about 0.03 electron. In our tests such counts followed large changes of a gradient, but not always those of about 10%. In a few test crystals an s electron was worth about −19 mm/s of shift, and a p electron +1.", "The remaining notes are on the crystal's structure and ground state.", "In r²SCAN+rVV10, a gap as narrow as this crystal's is often half the real one, or less."]}, "run_times": {"this_property": ["r²SCAN+rVV10 single point with electric field gradients (22 atoms, 48 k-points): 53 s on 16 vCPUs (Intel Xeon).", "r²SCAN+rVV10 single point (22 atoms, 48 k-points): 93 s on 16 vCPUs (Intel Xeon).", "Together these used 39 vCPU-minutes."]}}